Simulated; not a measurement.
{"formula": "Mg2SnGeP4", "space_group": "I-4", "property": "point defect", "of": {"defect": "Al on Mg's site", "site": ["Mg", "2a", 0, 0, 0]}, "method": {"name": "r²SCAN supercell at one k-point, searched from several starting structures in PBEsol, corrected for its size, and set against HSE06's band edges", "program": "VASP 6.6.1, with our DFT code for the band edges and the permittivity, and pydefect 0.10.1 for the correction", "known_error": "Twenty donors' levels were 0.15 eV from measured ones on average, but the seven deeper than 0.1 eV were 0.4 off and the worst 1.4; formation energies were 0.5 eV off for Schottky and Frenkel pairs, nearly all in halides, and a like calculation of neutral oxygen vacancies was 0.8 eV off."}, "notes": ["Only the nearest neighbours are listed, so longer bonds may be left out.", "The remaining notes are on the crystal's structure and ground state.", "The gap in r²SCAN is typically 20 to 30% too narrow, by our tests."], "caution": "Some of these results are doubtful; see the notes after them.", "structure": {"cell": {"a": 5.827, "c": 11.085}, "sites": [["Mg", "2a", 0, 0, 0], ["Mg", "2c", 0, 0.5, 0.25], ["Sn", "2b", 0, 0, 0.5], ["Ge", "2d", 0, 0.5, 0.75], ["P", "8g", 0.2329, 0.2652, 0.6309]], "relaxed_in": "r²SCAN", "starting_structure": "a calculated one from the Open Quantum Materials Database"}, "values": {"host_band_gap_eV": 2.27, "stable_charges": [1, 0], "further_charges_may_be_stable": true, "transition_levels": [{"charges": "+1/0", "above_valence_band_eV": null, "below_conduction_band_eV": null}], "formation_energy_with_fermi_level_at_valence_band_top_eV": {"+1": -0.79, "0": null}, "formation_energy_with_fermi_level_in_mid_gap_eV": 0.34, "growth_for_these_energies": {"favours_the_defect": "most", "chemical_potentials_from_elements_at_0_K_eV": {"Al": -1.3, "Mg": -1.25}, "in_equilibrium_with": ["the phases into which the crystal would decompose, in its place", "solid Mg₃P₂ from the Materials Project", "solid MgP₄ from the Materials Project", "solid AlP from the Materials Project"]}, "unpaired_electrons": {"+1": 0, "0": 1}}, "ground_state": {"method": "r²SCAN", "program": "our DFT code", "energy_above_hull_meV_per_atom": 7, "magnetic_order": "none"}, "notes_on_the_results": {"notes": ["Charges from +1 to −3 were calculated, in a supercell of 48 atoms whose images lie 10.8 Å apart. There, at one mean-value k-point, away from Γ, VASP relaxed 21 defect structures with PBEsol, and then, with r²SCAN, the best at each charge that the defect held. A relaxation stops, often at its first step in the second functional, once it is predicted to gain under 4 meV more in the first or 8 meV in the second, and that gain is counted. One that runs out of steps may have up to 50 meV left. The size correction (after Kumagai and Oba) uses a static permittivity of 10.5 to 11.1 by axis. Of two sites it is on the one that is lowest at a charge of +1, by 0.16 eV in PBEsol. Its other charges were started only there, and on another site its levels may differ.", "Aligned by the mean electrostatic potential, HSE06's valence-band top lies 0.28 eV below r²SCAN's, and its conduction-band bottom 0.11 eV above r²SCAN's, whose gap is 1.89 eV with the supercell's settings. These values leave out spin–orbit coupling, which hardly changes the ground state's gap. Unless it is said below, a deep level stays put while those edges move, so its depth changes by that edge's shift.", "It isn't known whether the defect can turn negative.", "At a charge of +1, it has 4 P at 2.42 Å, where Mg had 4 P at 2.53 Å. At a charge of 0 the defect has the localised electron. 29% of its orbital is on one Sn, with 34% in all on three P nearby. The Sn's 4 bonds to P, of 2.51 to 2.57 Å, lengthen by 0.07 Å.", "These energies put the crystal 7 meV per atom above its competing phases of other formulas, which is within the functional's error, so it is taken as level with them, which narrows the chemical potentials' range or fixes them.", "The following capture's numbers are only for information, and aren't settled, since the energy of one of its two charges isn't. At a charge of 0 the defect can capture a hole from the valence-band top, which frees 1.91 eV. The atoms then move, by 2.7 amu^½ Å in mass-weighted distance, and give 0.31 eV to phonons, so the emission peaks at 1.60 eV. Of that relaxation, 0.06 eV is the correction for the cell's size, mostly for the ions' polarisation beyond it. The motion and its forces are only those within the cell. By the forces that set off that motion, the phonons' mean energy is 32 meV, and so the Huang–Rhys factor is 9.7. That makes the band 0.23 eV wide at half its height in the cold, and 0.32 eV at 300 K. The two states' parabolas cross 2.1 eV up, which is the classical barrier to capture without light. Any error in HSE06's gap passes into these energies.", "At a charge of −1 the extra electrons spread widely from each of the search's usual starting structures that settled in PBEsol, whose conduction band lies too low. So four distorted starting structures were relaxed again at a k-point where that band lies 0.21 eV higher. The lowest structure that kept those electrons localised gave no such state back at the usual k-point, with its atoms held. A DX centre isn't ruled out.", "At a charge of 0 the electron is loosely trapped. In our tests such ones came out up to 1.1 eV deeper than in HSE06, so that charge's energy and levels aren't settled.", "These numbers aren't settled, and are only for information. With the Fermi level at the valence-band top, the formation energy came out at 1.12 eV at a charge of 0. A localised carrier's energy is from an orbital of the distorted cell without it, and moves with its band edge from r²SCAN to HSE06. Counted from the valence-band top, the runs put the level (+1/0) at 1.91 eV.", "With the Fermi level less than 0.79 eV above the valence-band top its energy is below zero, so it would form until it had pushed the Fermi level back."]}, "run_times": {"this_property": ["Our DFT code, r²SCAN single point (8 atoms, 4×4×4 k-mesh): 5 s on 4 vCPUs (Intel Xeon 6975P-C).", "Our DFT code, HSE06 single point with band energies (8 atoms, 4×4×4 k-mesh, bands at 2 k-points): 51 s on 16 vCPUs (AMD EPYC).", "Our DFT code, r²SCAN single point with band energies (8 atoms, 5×5×5 k-mesh, bands at 4 k-points): 8 s on 4 vCPUs (AMD EPYC).", "Our DFT code, r²SCAN DFPT Γ-point phonons, permittivity and Born charges with their ground state (8 atoms, 75 k-points, 7×7×7 k-mesh for the density and further k-points of its own for the field's response): 69 s on 4 vCPUs (AMD EPYC 9R45).", "pydefect, finite-size charge corrections, 28 runs: 2 to 3 s each on 4 vCPUs, summing to 68 s.", "Its runs, timed or not, include those on the perfect crystal, and any on an element, but not those behind its hull of competing phases."]}}